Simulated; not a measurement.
{"formula": "InAl2As3", "space_group": "Cc", "property": "point defect", "of": {"defect": "interstitial H"}, "method": {"name": "HSE06 supercell at one k-point, with the atoms held where r²SCAN+rVV10 left them after a search in PBEsol, and corrected for its size", "program": "VASP 6.6.1, with our DFT code for the band gap and the permittivities, and pydefect 0.10.1 for the correction", "known_error": "Hydrogen's levels were 0.09 eV from measured ones on average in eight semiconductors."}, "notes": ["Charges from +1 to −1 were calculated, in a supercell of 48 atoms whose images lie 10.8 Å apart. There, at one mean-value k-point, away from Γ, VASP relaxed ten defect structures with PBEsol, and then, with r²SCAN+rVV10, the best at each charge that the defect held. A relaxation stops, often at its first step in the second functional, once it is predicted to gain under 4 meV more in the first or 8 meV in the second, and that gain is counted. One that runs out of steps may have up to 50 meV left. The size correction (after Kumagai and Oba) uses a static permittivity of 11.4 to 11.6 by axis.", "Only its likeliest places were calculated, so a lower one may have been missed. Only the nearest neighbours are listed, so longer bonds may be left out.", "The remaining notes are on the crystal's structure and ground state.", "The gap in r²SCAN+rVV10 is typically 20 to 30% too narrow, by our tests."], "values": {"host_band_gap_eV": 2.04, "stable_charges": [1, -1], "transition_levels": [{"charges": "+1/-1", "above_valence_band_eV": 1.0, "below_conduction_band_eV": 1.04}]}, "structure": {"cell": {"a": 7.094, "b": 12.304, "c": 7.09, "beta": 109.35}, "sites": [["In", "4a", 0, 0.0862, 0], ["Al", "4a", 0.0007, 0.2534, 0.5007], ["Al", "4a", 0.0006, 0.4172, 1], ["As", "4a", 0.1075, 0.4178, 0.3675], ["As", "4a", 0.1329, 0.2605, 0.8693], ["As", "4a", 0.1367, 0.0926, 0.3901]], "relaxed_in": "r²SCAN+rVV10", "starting_structure": "a calculated one from the Alexandria database"}, "ground_state": {"method": "r²SCAN+rVV10", "program": "our DFT code", "energy_above_hull_meV_per_atom": 3, "magnetic_order": "none"}, "notes_on_the_results": {"notes": ["VASP then ran HSE06 on three of the defect's structures and on the perfect cell, with the atoms held. Those are the states that were stable in r²SCAN or might become so, and the hybrid hasn't tested any other charge. The valence-band top is the perfect cell's highest level, moved by r²SCAN's step from its k-point to the true top, and the gap of 2.0 eV is HSE06's by our DFT code.", "As the Fermi level rises through the gap, the defect's charge goes from +1 to −1. (+1/−1) lies 1.00 eV above the valence-band top and 1.04 eV below the conduction-band bottom. It takes more than one electron at once (negative U), and there the charge 0 lies 0.70 eV higher.", "Counting from the valence-band top, the study from r²SCAN+rVV10's energies, in the same gap, has (+1/−1) at 0.93 eV.", "At a charge of +1, it has 1 As at 1.50 Å. At a charge of −1, it has 2 Al at 1.74 to 2.08 Å."]}, "run_times": {"this_property": ["Our DFT code, r²SCAN single point, 2 runs (12 atoms): 22 s (36 k-points) and 24 s (135 k-points) on 4 vCPUs.", "Our DFT code, r²SCAN single point with band energies, 3 runs (12 atoms): from 26 s (4×4×4 k-mesh, bands at 4 k-points) to 30 s (36 k-points, bands at 64 k-points) on 4 vCPUs (Intel Xeon), summing to 83 s.", "Our DFT code, HSE06 single point with band energies (12 atoms, 36 k-points, bands at 2 k-points): 85 s on 16 vCPUs (AMD EPYC).", "Our DFT code, r²SCAN DFPT Γ-point phonons, permittivity and Born charges with their ground state (12 atoms, 60 k-points, 6×6×6 k-mesh for the density and further k-points of its own for the field's response): 10 min on 4 vCPUs (Intel Xeon 6975P-C).", "pydefect, finite-size charge corrections, 12 runs: 2 to 4 s each on 4 vCPUs, summing to 29 s.", "Its runs, timed or not, include those on the perfect crystal, and the semilocal search for the defect's structures."]}}